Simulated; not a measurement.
{"formula": "In4AsP3", "space_group": "P-43m", "property": "a dopant's or impurity's charge states, levels and formation energy", "of": {"defect": "interstitial Cu"}, "series": ["Guests between the atoms in In4AsP3 (P-43m)", "Cu between the atoms in different crystals"], "results": {"r²SCAN+rVV10": {"method": {"name": "r²SCAN+rVV10 supercell at one k-point, searched from several starting structures in PBEsol, corrected for its size, and set against HSE06's band edges, with the energies of the states that are stable or nearly so from a larger supercell of 96 atoms at four k-points", "program": "VASP 6.6.1 for the supercells and the alignment of the band edges, and our DFT code for the host's permittivities, gap in HSE06 and competing phases, with our own scripts for the search, the relaxations and the size correction", "known_error": "As it's run here, against 10 measured levels of interstitials (all in Si or Ge), this method was 0.08 eV off on average, or 7% of the gap (18% at worst), where guessing mid-gap is 27% off. Any that it didn't find in the gap (2) count as at its edge. That passed our mark. The tests of the method as it's run here weren't blind: the calculation, and our rules for which values count, were refined after results on those cases had been seen, though nothing was fitted to them. Formation energies were checked only for 8 interstitial 3d metals in Si, and were 0.43 eV (16%) from measured ones on average, and mostly too low.", "formation_energies": "They are VASP's, all lowered by 0.01 eV, which is our DFT code's difference from it on single points at a charge of +1, each with its own elements. That is because VASP's PAW files here are lighter."}, "values": {"host_band_gap_in_HSE06_eV": 1.15, "stable_charges": [1, 0], "transition_levels": [{"charges": "+1/0", "rests_on": "a hydrogen-like model with r²SCAN's band mass", "above_valence_band_eV": 1.14, "below_conduction_band_eV": 0.01, "kind": "shallow donor"}], "formation_energy_with_fermi_level_at_valence_band_top_eV": {"+1": 0.39, "0": 1.53}, "formation_energy_with_fermi_level_in_mid_gap_eV": 0.96, "growth_for_these_energies": {"favours_the_defect": "most", "chemical_potentials_from_elements_at_0_K_eV": {"Cu": 0.0}, "in_equilibrium_with": ["elemental Cu"]}}, "bader_charges": {"method": "Bader's partition of r²SCAN+rVV10's density in our DFT code, on VASP's structures and spins, in units of e. They are usually much smaller than formal charges.", "by_the_cell's_charge": {"+1": {"guest": 0.32, "nearest_neighbours": [{"element": "In", "count": 3, "mean_charge": 0.94, "in_the_perfect_crystal": 0.93}, {"element": "As", "count": 1, "mean_charge": -0.89, "in_the_perfect_crystal": -0.85}, {"element": "P", "count": 3, "mean_charge": -1.0, "in_the_perfect_crystal": -0.96}]}}}, "second_code": {"method": "Our DFT code repeated the stable states in r²SCAN+rVV10 as single points on VASP's structures and spins, with its own PAW files and its own energies of the elements. It then searched each for a lower electronic state, with the spin free and the atoms held. The structures, the band edges, any change in a larger supercell and any hydrogen-like estimate are taken from the first calculation, so those aren't checked.", "formation_energy_from_the_elements_in_mid_gap": {"VASP_eV": 0.97, "dft_eV": 0.96, "difference_as_percent": -0.6}, "search_by_charge": {"+1": "It found no state more than 0.05 eV lower."}}}, "HSE06": {"method": {"name": "HSE06 supercell at one k-point, with the atoms relaxed from where r²SCAN+rVV10 left them after a search in PBEsol, and corrected for its size, with r²SCAN+rVV10's changes of energy in a larger supercell of 96 atoms at four k-points", "program": "Our DFT code, after the semilocal runs in VASP 6.6.1, with our own scripts for the search, the relaxations and the size correction", "known_error": "As it's run here, against 9 measured levels of interstitials (all in Si or Ge), this method was 0.13 eV off on average, or 12% of the gap (28% at worst), where guessing mid-gap is 26% off. Any that it didn't find in the gap (2) count as at its edge. That missed our pass mark, since it lacked over a fifth of the levels. It gave no value for 1 more. The tests of the method as it's run here weren't blind: the calculation, and our rules for which values count, were refined after results on those cases had been seen, though nothing was fitted to them."}, "values": {"host_band_gap_eV": 1.15, "stable_charges": [1, 0], "transition_levels": [{"charges": "+1/0", "rests_on": "a hydrogen-like model with r²SCAN's band mass", "above_valence_band_eV": 1.15, "below_conduction_band_eV": 0.0, "kind": "shallow donor"}]}}, "DD-RSH-CAM": {"method": {"name": "DD-RSH-CAM supercell at one k-point, with the atoms relaxed from where r²SCAN+rVV10 left them after a search in PBEsol, and corrected for its size, with r²SCAN+rVV10's changes of energy in a larger supercell of 96 atoms at four k-points", "program": "Our DFT code, after the semilocal runs in VASP 6.6.1, with our own scripts for the search, the relaxations and the size correction", "known_error": "As it's run here, against 9 measured levels of interstitials (all in Si or Ge), this method was 0.23 eV off on average, or 20% of the gap (54% at worst), and mostly too high, where guessing mid-gap is 26% off. Any that it didn't find in the gap (2) count as at its edge. That missed our pass mark, since it lacked over a fifth of the levels. It gave no value for 1 more. The tests of the method as it's run here weren't blind: the calculation, and our rules for which values count, were refined after results on those cases had been seen, though nothing was fitted to them."}, "values": {"host_band_gap_eV": 1.18, "stable_charges": [1, 0], "transition_levels": [{"charges": "+1/0", "rests_on": "a hydrogen-like model with r²SCAN's band mass", "above_valence_band_eV": 1.18, "below_conduction_band_eV": 0.0, "kind": "shallow donor"}]}}}, "agreement": "The functionals r²SCAN+rVV10, HSE06 and DD-RSH-CAM agree that this defect can turn positive (a donor level), and that it is stable at a charge of +1 and 0. A level counts here however deep it is, and needn't dope the crystal. The one level that can be compared is (+1/0): r²SCAN+rVV10, HSE06 and DD-RSH-CAM make it shallow by the same hydrogen-like model, and differ by 1% of the gap. These results aren't independent: the hybrids start from r²SCAN+rVV10's structures and spins, or from each other's, and try no other charge, and r²SCAN+rVV10 takes HSE06's band edges.", "formation_energy_from_the_elements_in_mid_gap": {"about": "The guest comes from its element at 0 K, and any atom that it replaces returns to its own, so no compound limits their chemical potentials. The Fermi level is in the middle of HSE06's gap, and each method has its own lowest charge there. The elements have r²SCAN's structures and magnetic orders in each method, but for weak moments and moves worth under 0.05 eV, and any change that r²SCAN found in a larger supercell is added in each. Unless it's noted otherwise, the r²SCAN and rev-vdW-DF2 values are VASP's, shifted by our DFT code's difference from it on single points in r²SCAN. The HSE06 value comes from the same code and supercells as its levels, with no dispersion forces. The rev-vdW-DF2 value comes from single points in VASP on r²SCAN's structures and spins, at each charge within 0.5 eV of the lowest in r²SCAN. HSE06's and rev-vdW-DF2's formation energies haven't been checked against measurements.", "r²SCAN+rVV10": {"program": "VASP, shifted towards our DFT code", "charge": 1, "energy_eV": 0.96}, "HSE06": {"program": "our DFT code", "charge": 1, "energy_eV": 0.7, "by_charge_with_fermi_level_at_valence_band_top_eV": {"+1": 0.13}}, "rev-vdW-DF2": {"program": "VASP, shifted towards our DFT code", "charge": 1, "energy_eV": 0.97}, "agreement": {"on_the_sign": "they agree", "spread_eV": 0.27, "spread_as_percent_of_the_mean_size": 31}}, "explaining_quantities": {"about": "These are for the first supercell, and the charges that came out stable, except those whose energy is only an estimate. Each functional relaxes from the last one's structure, and stops once it's predicted to gain under 8 meV more (16 in r²SCAN, after its first step), so distances may be a few hundredths of an Å off its own minimum, or still the last one's. One k-point can split bonds that should be equal, by as much as 6% for a soft centre in a narrow gap, and so a splitting of that size doesn't show a real distortion. A guest's move off its site may be false too. Orbitals are Kohn–Sham ones at the supercell's one k-point, which misses the band edges, and count from that functional's own valence-band top with no correction for the cell's charge, so they aren't transition levels. The nearest atoms needn't all be bonded.", "host_band_edges_on_r²SCAN+rVV10's_structure_with_the_mean_potentials_aligned": {"r²SCAN+rVV10": {"valence_band_top_eV": 0.0, "conduction_band_bottom_eV": 0.81}, "HSE06": {"valence_band_top_eV": -0.21, "conduction_band_bottom_eV": 0.93}}, "host_static_permittivity_in_r²SCAN_principal_values": [13.2, 13.2, 13.2], "r²SCAN+rVV10": {"moments_and_shares": "within VASP's atomic spheres", "by_charge": {"+1": {"no_atom_moved_in_this_functional": true, "nearest_atoms_Å": {"P": [2.43, 2.45, 2.45], "As": [2.76], "In": [2.91, 2.91, 2.92]}, "largest_move_of_a_host_atom_Å": 0.11, "the_cell's_moment_μB": 0, "highest_filled_orbital": {"eV": -0.54, "percent_on_the_guest": 15}, "lowest_empty_orbital": {"eV": 1.7, "percent_on_the_guest": 19}}}}, "HSE06": {"moments_and_shares": "Hirshfeld's and Voronoi's, in our DFT code", "by_charge": {"+1": {"nearest_atoms_Å": {"P": [2.45, 2.46, 2.47], "As": [2.78], "In": [2.91, 2.92, 2.92]}, "largest_move_of_a_host_atom_Å": 0.1, "the_cell's_moment_μB": 0, "highest_filled_orbital": {"eV": -0.61, "percent_on_the_guest": 4}, "lowest_empty_orbital": {"eV": 2.17, "percent_on_the_guest": 14}}}}, "DD-RSH-CAM": {"moments_and_shares": "Hirshfeld's and Voronoi's, in our DFT code", "by_charge": {"+1": {"nearest_atoms_Å": {"P": [2.46, 2.47, 2.48], "As": [2.78], "In": [2.92, 2.92, 2.92]}, "largest_move_of_a_host_atom_Å": 0.11, "the_cell's_moment_μB": 0, "highest_filled_orbital": {"eV": -0.63, "percent_on_the_guest": 2}, "lowest_empty_orbital": {"eV": 2.3, "percent_on_the_guest": 12}}}}}, "structure": {"host": {"relaxed_in": "r²SCAN+rVV10", "relaxed_by": "our DFT code", "cell": {"a": 5.934}, "sites": [["In", "4e", 0.2539, 0.2539, 0.2539], ["As", "1a", 0, 0, 0], ["P", "3c", 0, 0.5, 0.5]], "starting_structure": "an ordered model of a disordered alloy, made by putting other elements into a structure from the Materials Project or the Crystallography Open Database and relaxing it with the learned potential PET-OMat"}, "defect_in_r²SCAN+rVV10": {"supercell_vectors_Å": [[-5.934, -5.934, 5.934], [-5.934, 5.934, 5.934], [-5.934, 0.0, -11.868]], "the_16_nearest_atoms_from_the_guest_by_charge_Å": {"+1": [["P", -1.32, 1.31, -1.57], ["P", -1.31, -1.58, 1.32], ["P", 1.59, 1.32, 1.32], ["As", 1.61, -1.59, -1.58], ["In", 0.11, -0.1, 2.9], ["In", 0.12, 2.91, -0.11], ["In", -2.91, -0.11, -0.1], ["In", 0.12, -0.11, -3.17], ["In", 0.13, -3.19, -0.11], ["In", 3.2, -0.11, -0.1], ["P", -1.36, 4.34, 1.37], ["P", -4.34, 1.37, 1.38], ["P", -1.36, 1.38, 4.36], ["In", -2.8, 2.81, 2.82], ["As", 1.63, -1.64, 4.33], ["As", -4.33, -1.64, -1.63]]}}}, "notes": {"on all the methods": ["Charges from +3 to −3 were calculated, in a supercell of 48 atoms whose images lie 10.3 Å apart. There, at one mean-value k-point, away from Γ, VASP relaxed 46 defect structures with PBEsol, and then, with r²SCAN+rVV10, the best at each charge that the defect held. A relaxation stops, often at its first step in the second functional, once it is predicted to gain under 4 meV more in the first or 8 meV in the second (16 after its first step), and that gain is counted. One that runs out of steps may have up to 50 meV left. The size correction (after Kumagai and Oba) uses a static permittivity of 13.2. Of the structures in PBEsol, 12 began from random places, at a charge of +1. Where PBEsol left other forms near the best there, the lowest few were relaxed in r²SCAN+rVV10 too. Last, three in PBEsol began from the best structure of a nearby charge. That stage found no clearly lower state that is counted.", "Only its likeliest places and some random ones were calculated, so a lower one may have been missed.", "A guest that takes a host atom's site, and leaves that atom between the others, can count as this defect too, but the search often misses such forms. The values aren't compared with those of the two as separate defects, which may cost less.", "Only the nearest neighbours are listed, so longer bonds may be left out.", "Every value leaves out spin–orbit coupling, which in r²SCAN+rVV10 narrows the host's gap by 0.05 eV (6%).", "The host was relaxed with its symmetry kept. On a coarser k-mesh that both codes took, VASP's gap with the supercell's PAW files differs from our DFT code's in HSE06 by −0.004 eV (−0.3%), and in DD-RSH-CAM by −0.033 eV (−2.8%).", "DD-RSH-CAM's share of exact exchange comes from the electronic permittivity in r²SCAN, and wasn't made self-consistent. Fitted to the screening in the random-phase approximation on r²SCAN's bands, its inverse range is 1.20 Å⁻¹.", "The search can still miss a lower structure. In 91 settled defects of a random sample, twelve further random starting structures at each charge that they held lowered the least energy at some Fermi level by over 0.1 eV in 11, in r²SCAN's first supercell. The median of those falls was 0.4 eV (17% of the gap), and the largest 1.9 eV. Counting unstable charges too, 27 of 424 states fell by over 0.1 eV. This record's values include no such further random structures.", "To scale any error here, 0.1 eV is 8.7% of this crystal's gap in HSE06. The tests and other runs of ours that the methods' notes cite mostly used earlier builds of the programs."], "on r²SCAN+rVV10": ["Aligned by the mean electrostatic potential, HSE06's valence-band top lies 0.21 eV below r²SCAN+rVV10's, and its conduction-band bottom 0.12 eV above r²SCAN+rVV10's, whose gap is 0.81 eV with the supercell's settings. Unless it is said below, a deep level stays put while those edges move, so its depth changes by that edge's shift.", "With r²SCAN+rVV10, VASP also relaxed the states that are stable or nearly so in a larger supercell, of 96 atoms whose images lie 14.5 Å apart, and corrected them likewise. That changed their energies by −0.01 eV at +1. In that cell they and the perfect crystal were last relaxed with four k-points in place of one, which by itself changed their energies by up to 0.01 eV. The results include those changes, while the structures are the first cell's. Any other charge takes the change of the nearest one that was repeated. Counting from the valence-band top, the first cell alone gave (+1/0) shallow, under 0.01 eV from the conduction-band bottom by a hydrogen-like model.", "The level (+1/0) is shallow: no deeper state of its electron was found by a search that began in PBEsol, and a hydrogen-like model with a calculated band mass of 0.083 free-electron masses binds it by under 0.01 eV.", "At a charge of +1, it has 3 P at 2.44 Å, 1 As at 2.76 Å and 3 In at 2.91 Å.", "Where Cu has a partly filled d or f shell, its levels are less sure, since r²SCAN misplaces such a shell.", "With the Fermi level at the valence-band top, the formation energy is 4.32 eV at a charge of −1, 6.76 eV at −2 and 8.86 eV at −3. By these runs those charges are never stable, and in a larger cell the defect may not keep them.", "The chemical potentials rest on energies at 0 K in r²SCAN+rVV10, by our DFT code, of the elements, the host and any competing phases, each relaxed within its symmetry and searched for lower magnetic states in small cells. Those phases were picked from lists of known and predicted crystals by earlier calculations and learned potentials' estimates, so one may have been missed. Unmeasured cells that seem to be only the host with a little of the guest weren't counted."], "on HSE06": ["Our DFT code then relaxed the perfect cell and six of the defect's structures in HSE06, on the same lattice but without dispersion forces. The perfect cell's atoms hardly moved. The valence-band top and the gap of 1.15 eV are HSE06's by our DFT code for the crystal's own cell, whose atoms were relaxed likewise, but on a k-mesh and with its symmetry kept. That hardly changed the gap.", "At each structure's end our DFT code searched for a lower electronic state, with the net spin free. The atoms were held in that search, so it can miss a state that is lower only once they have moved. For the states that count it found none more than 0.03 eV lower.", "With r²SCAN+rVV10, VASP also relaxed the states that are stable or nearly so in a larger supercell, of 96 atoms whose images lie 14.5 Å apart, and corrected them likewise. That changed their energies by −0.01 eV at +1. In that cell they and the perfect crystal were last relaxed with four k-points in place of one, which by itself changed their energies by up to 0.01 eV. HSE06 wasn't run in that cell, and its energies at those charges are given the same changes. Any other charge takes the change of the nearest one that was repeated.", "As the Fermi level rises through the gap, the defect's charge goes from +1 to 0. (+1/0) is shallow: no deeper state of its electron was found, and a hydrogen-like model with a calculated band mass of 0.083 free-electron masses binds it by under 0.01 eV. No negative state was found to be stable in the gap.", "Counting from the valence-band top, the study from r²SCAN+rVV10's energies, in the same gap, has (+1/0) shallow, under 0.01 eV from the conduction-band bottom by a hydrogen-like model.", "At a charge of +1, it has 3 P at 2.46 Å, 1 As at 2.78 Å and 3 In at 2.92 Å.", "The defect's own relaxation in HSE06 gained 0.01 eV at +1, 0.02 eV at 0, 0.02 eV at −1, 0.02 eV at −2 and 0.02 eV at −3.", "Where Cu has a partly filled d or f shell, its levels are less sure, since its starting structures and spins come from semilocal functionals, and a hybrid too can misplace such a shell.", "A shallow level's depth isn't the hybrid's own, since the model takes the mass and permittivity that the study in r²SCAN used."], "on DD-RSH-CAM": ["Our DFT code then relaxed the perfect cell and six of the defect's structures in DD-RSH-CAM, on the same lattice but without dispersion forces. The perfect cell's atoms hardly moved. The valence-band top and the gap of 1.18 eV are DD-RSH-CAM's by our DFT code for the crystal's own cell, whose atoms were relaxed likewise, but on a k-mesh and with its symmetry kept. That hardly changed the gap. DD-RSH-CAM's share of exact exchange falls from 100% at short range to 10% at long range, which is the inverse of the crystal's electronic permittivity, and is half way between at 0.4 Å.", "At each structure's end our DFT code searched for a lower electronic state, with the net spin free. The atoms were held in that search, so it can miss a state that is lower only once they have moved. For the states that count it found none more than 0.03 eV lower.", "With r²SCAN+rVV10, VASP also relaxed the states that are stable or nearly so in a larger supercell, of 96 atoms whose images lie 14.5 Å apart, and corrected them likewise. That changed their energies by −0.01 eV at +1. In that cell they and the perfect crystal were last relaxed with four k-points in place of one, which by itself changed their energies by up to 0.01 eV. DD-RSH-CAM wasn't run in that cell, and its energies at those charges are given the same changes. Any other charge takes the change of the nearest one that was repeated.", "As the Fermi level rises through the gap, the defect's charge goes from +1 to 0. (+1/0) is shallow: no deeper state of its electron was found, and a hydrogen-like model with a calculated band mass of 0.083 free-electron masses binds it by under 0.01 eV. No negative state was found to be stable in the gap.", "Counting from the valence-band top, the study from r²SCAN+rVV10's energies, in HSE06's gap of 1.1 eV, has (+1/0) shallow, under 0.01 eV from the conduction-band bottom by a hydrogen-like model.", "At a charge of +1, it has 3 P at 2.47 Å, 1 As at 2.78 Å and 3 In at 2.92 Å.", "The defect's own relaxation in DD-RSH-CAM gained 0.03 eV at +1, 0.03 eV at 0, 0.03 eV at −1, 0.03 eV at −2 and 0.03 eV at −3.", "Where Cu has a partly filled d or f shell, its levels are less sure, since its starting structures and spins come from semilocal functionals, and a hybrid too can misplace such a shell.", "A shallow level's depth isn't the hybrid's own, since the model takes the mass and permittivity that the study in r²SCAN used."]}, "run_times": ["HSE06 single point, with a search for lower states, in our DFT code (48 atoms): 433 s on 8 vCPUs (Intel Xeon).", "HSE06 relaxation, with a search for lower states, in our DFT code, 7 runs (48 to 49 atoms): 218 to 1,532 s each on 8 vCPUs (AMD EPYC, Intel Xeon).", "HSE06 band edges of the host in our DFT code, 2 runs (8 atoms): 9 to 12 s each on 16 vCPUs (AMD EPYC, Intel Xeon).", "HSE06 relaxation of the host's own cell in our DFT code (8 atoms): 31 s on 8 vCPUs (Intel Xeon).", "DD-RSH-CAM single point, with a search for lower states, in our DFT code (48 atoms): 633 s on 8 vCPUs (Intel Xeon).", "DD-RSH-CAM relaxation, with a search for lower states, in our DFT code, 7 runs (48 to 49 atoms): 273 to 1,503 s each on 8 vCPUs (Intel Xeon).", "DD-RSH-CAM band edges of the host in our DFT code, 2 runs (8 atoms): 8 to 16 s each on 16 vCPUs (AMD EPYC, Intel Xeon).", "DD-RSH-CAM relaxation of the host's own cell in our DFT code (8 atoms): 18 s on 8 vCPUs (AMD EPYC).", "HSE06 single point of a reference in our DFT code (1 atoms): 14 s on 8 vCPUs (AMD EPYC).", "r²SCAN+rVV10 single point, with a search for lower states, in our DFT code, 2 runs (48 to 49 atoms): 57 to 82 s each on 8 vCPUs (Intel Xeon).", "r²SCAN+rVV10 single point of a reference in our DFT code (1 atoms): 3 s on 8 vCPUs (AMD EPYC)."]}